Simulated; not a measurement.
{"formula": "KLuW2O8", "space_group": "C2/c", "property": "the elastic constants, and the bulk, shear and Young's moduli, in a hybrid", "method": {"name": "small strains in a hybrid, starting from the crystal as relaxed in HSEsol", "program": "dft", "run_in": "HSEsol", "as_run": ["The DFT code strained the relaxed crystal in HSEsol. Its stresses are corrected for a coarse k-mesh by runs of r²SCAN."], "by_quantity": ["bulk modulus: HSEsol, Hill's mean"], "in_general": "The crystal is strained slightly along each independent direction, in the hybrid that relaxed it and its own magnetic order. Each cell's atoms are relaxed on a coarse k-mesh, and r²SCAN's change of stress on a fine one corrects for that, except in a magnetic or correlated insulator, or where a strain nearly closes r²SCAN's gap. The moduli are Hill's means at 0 K. The DFT code relaxes the crystal and each strained cell's atoms, and gives the stresses. Our own scripts combine them and fit the constants."}, "notes": ["The DFT code strained the relaxed crystal in HSEsol. Its stresses are corrected for a coarse k-mesh by runs of r²SCAN."], "caution": "Some of these results are doubtful; see the notes after them.", "structure": {"cell": {"a": 10.556, "b": 10.212, "c": 7.398, "beta": 130.85}, "sites": [["K", "4e", 0, 0.2035, 0.25], ["Lu", "4e", 0, 0.7728, 0.25], ["W", "8f", 0.1979, 0.5002, 0.2341], ["O", "8f", 0.0212, 0.3906, 0.9675], ["O", "8f", 0.1268, 0.086, 0.6884], ["O", "8f", 0.1918, 0.4263, 0.4464], ["O", "8f", 0.2196, 0.1572, 0.1214]], "relaxed_in": "HSEsol", "starting_structure": "a measured one from the Crystallography Open Database"}, "values": {"bulk_modulus_in_GPa": 107, "shear_modulus_in_GPa": 30, "Young's_modulus_in_GPa": 81}, "notes_on_the_results": {"notes": ["Elastic constants in GPa (atoms relaxed under strains of about 1%, x along a and y in the plane of a and b): C₁₁ = 138, C₁₂ = 57.5, C₁₃ = 83.6, C₂₂ = 188, C₂₃ = 92.0, C₃₃ = 203, C₄₄ = 66.5, C₅₅ = 70.9, C₆₆ = 10.7, C₁₅ = −13.2, C₂₅ = 10.9, C₃₅ = 11.2, C₄₆ = −23.4.", "A polycrystal, by Hill's mean: bulk modulus 107 GPa, shear modulus 29.5 GPa, Young's modulus 81.2 GPa, Poisson's ratio 0.37. The crystal is so anisotropic that the mean is only a rough guide, since Reuss's and Voigt's bounds put the shear modulus between 9.7 and 49.4 GPa.", "Held at HSEsol's lattice and not its own, and with its atoms relaxed, r²SCAN gives a bulk modulus of 121 GPa and a shear modulus of 47.6 GPa."]}, "run_times": {"this_calculation": ["r²SCAN relaxation in a fixed cell for the elastic constants, 9 runs (24 atoms, 60 k-points): from 27 s to 94 s (both of those: 6 steps) on 16 vCPUs, summing to 7.6 min.", "HSEsol relaxation in a fixed cell for the elastic constants, 8 runs (24 atoms, 12 k-points): from 2.7 min (5 steps) to 16 min (8 steps) on 16 vCPUs, summing to 54 min.", "r²SCAN single point for the elastic constants, 12 runs (24 atoms): from 6 s (12 k-points) to 13 s (60 k-points) on 4 vCPUs (AMD EPYC), summing to 1.7 min.", "r²SCAN single point for the elastic constants, 4 runs (24 atoms, 60 k-points): 10 to 21 s each on 16 vCPUs (Intel Xeon), summing to 52 s.", "Together these used 17 vCPU-hours."]}}